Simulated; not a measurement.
{"formula": "W2CoPt8", "space_group": "C2/m", "property": "plasma frequency and Fermi velocity", "method": {"name": "r²SCAN", "program": "The DFT code and BoltzTraP2 26.3.1", "known_error": "In our tests on 28 metals, its plasma frequencies missed the measured ones by 13% in the median and were mostly too high, most of all in the magnets Fe and FeSn, at 1.7 and 2.6 times the measured."}, "notes": ["BoltzTraP2 interpolated the bands from 7676 irreducible k-points. The sums over the Fermi surface are at 300 K, without spin–orbit coupling. The plasma frequency is Drude's, unscreened. All electrons are taken to have one mean free path λ, which isn't calculated. Correlations that make electrons heavier are left out.", "These are the figures of the magnetic order that is given, and can change much with that order.", "The remaining notes are on the crystal's structure and ground state.", "r²SCAN puts the magnetic metals Cr, Fe and Co too low in energy beside many of their compounds, so one that has been made can seem unstable, most of all where that element is among its competing phases.", "r²SCAN can give a metal moments that are too large, or that the real one lacks, and can choose the wrong order."], "values": {"plasma_frequency_eV": 3.36, "rms_fermi_velocity_1e5_m_per_s": 2.98, "resistivity_times_mean_free_path_1e-16_ohm_m2": 14.2, "lowest_plasma_frequency_eV": 2.84, "highest_plasma_frequency_eV": 3.81, "resistivity_times_mean_free_path_along_best_axis_1e-16_ohm_m2": 11.3, "resistivity_times_mean_free_path_along_worst_axis_1e-16_ohm_m2": 18.6, "spin_polarisation_of_current_percent": 12}, "structure": {"cell": {"a": 14.131, "b": 3.893, "c": 6.233, "beta": 105.18}, "sites": [["W", "4i", 0.2735, 0, 0.359], ["Co", "2a", 0, 0, 0], ["Pt", "4i", 0.0956, 0, 0.454], ["Pt", "4i", 0.1814, 0, 0.9163], ["Pt", "4i", 0.3602, 0, 0.8074], ["Pt", "4i", 0.4529, 0, 0.2673]], "relaxed_in": "r²SCAN", "starting_structure": "a calculated one from the Alexandria database"}, "ground_state": {"method": "r²SCAN", "program": "dft", "energy_above_hull_meV_per_atom": 63, "magnetic_order": "ferromagnetic"}, "notes_on_the_results": {"notes": ["The plasma frequency is 3.81 eV along b, 3.36 along c and 2.84 normal to the bc plane, with a root mean square of 3.36.", "The resistivity times λ is 11.3 × 10⁻¹⁶ Ω m² along b, 14.6 along c and 18.6 normal to the bc plane, with a harmonic mean of 14.2.", "The mean plasma frequency is 2.51 eV for the majority spin and 2.23 eV for the minority spin, which add in squares. In these sums the two spins have 0.38 and 0.35 states per eV and atom, with root-mean-square velocities of 3.10 and 2.85 × 10⁵ m/s. With one relaxation time, the current's spin polarisation is 12%, in favour of the majority spin."]}, "run_times": {"this_property": ["r²SCAN single point with band energies, 30 runs (11 atoms, 588 k-points, spin-polarised): from 42 s to 3.3 min (both of those: bands at 479 k-points) on 16 vCPUs, summing to 45 min.", "BoltzTraP2, band interpolation and Boltzmann transport, 4 runs (11 atoms, 15 bands): from 6 s (128 irreducible k-points) to 41 s (2,740 irreducible k-points) on 4 vCPUs (Intel Xeon), summing to 63 s.", "BoltzTraP2, band interpolation and Boltzmann transport (11 atoms, 15 bands, 7,676 irreducible k-points): 2.5 min on 32 vCPUs (Intel Xeon).", "Together these used 13 vCPU-hours."]}}